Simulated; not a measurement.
{"formula": "BaPtZn3", "space_group": "Cmcm", "property": "electric field gradients and quadrupole couplings", "method": {"name": "r²SCAN", "program": "dft", "known_error": "These runs use's own PAW data, which differ from the ground state's."}, "notes": ["The gradients are for atoms at rest. Vzz is the tensor's principal value of largest size. A coupling is the size of eQVzz/h, for the isotope's tabulated quadrupole moment Q (Stone, IAEA, INDC(NDS)-0833, 2021). A site's number counts its element's sites in the structure's order.", "Spin–orbit coupling is left out, which can move the gradients at and beside Pt. In our tests it moved some heavy elements' by next to nothing, and Bi's in Bi₂Se₃ by over half.", "We haven't compared a gradient at Pt with measurement, so the known error doesn't cover it."], "caution": "Some of these results are doubtful; see the notes after them.", "structure": {"cell": {"a": 4.345, "b": 17.111, "c": 5.975}, "sites": [["Ba", "4c", 0, 0.0761, 0.25], ["Pt", "4c", 0, 0.828, 0.25], ["Zn", "4c", 0, 0.4155, 0.25], ["Zn", "8f", 0, 0.2886, 0.0204]], "relaxed_in": "r²SCAN", "starting_structure": "a calculated one from the Alexandria database"}, "values": {"sites": {"Ba": {"Vzz_1e21_V_per_m2": -6.14, "asymmetry": 0.32, "isotope": "137Ba", "quadrupole_coupling_size_MHz": 35.0, "highest_NQR_line_MHz": 17.8}, "Pt": {"Vzz_1e21_V_per_m2": -10.6, "asymmetry": 0.1, "Vzz_axis": "along a"}, "Zn1": {"Vzz_1e21_V_per_m2": 4.39, "asymmetry": 0.89, "isotope": "67Zn", "quadrupole_coupling_size_MHz": 12.9, "highest_NQR_line_MHz": 3.49}, "Zn2": {"Vzz_1e21_V_per_m2": 9.42, "asymmetry": 0.04, "isotope": "67Zn", "quadrupole_coupling_size_MHz": 27.8, "highest_NQR_line_MHz": 8.34}}}, "ground_state": {"method": "r²SCAN", "program": "dft", "energy_above_hull_meV_per_atom": 37, "magnetic_order": "none"}, "notes_on_the_results": {"notes": ["By Löwdin's projections in the DFT code, Pt's d orbitals hold 9.32 electrons, and dxy + dx²−y² − (dxz + dyz)/2 − dz² is 0.00, with z along the axis of Vzz. These counts move charge from anions to cations, so they compare only between sites with like neighbours, and to about 0.03 electron. A positive imbalance makes Vzz more positive, but uneven p orbitals, which aren't counted, often outweigh it.", "The gradient at Pt is what is left of large parts that cancel.", "At Ba, Zn1 and Zn2, a coarser mesh of k-points may change the gradient by up to a quarter, or by 0.04 × 10²¹ V/m² where it is small.", "Where the asymmetry is near 1, Vzz's sign and axis say little.", "The remaining notes are on the crystal's structure and ground state.", "Another structure of this formula, one from OQMD in space group Imma, lies 36 meV per atom below the crystal."]}, "run_times": {"this_property": ["r²SCAN single point with electric field gradients (10 atoms, 1,750 k-points): 59 s on 4 vCPUs (Intel Xeon).", "r²SCAN single point with electric field gradients on a coarser k-mesh as a check (10 atoms, 900 k-points): 1.7 min on 4 vCPUs (Intel Xeon).", "r²SCAN single point (10 atoms, 450 k-points): 64 s on 4 vCPUs (Intel Xeon).", "Together these used 15 vCPU-minutes."]}}